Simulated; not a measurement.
{"formula": "AgAu12In6", "space_group": "P-1", "property": "Bader charges", "method": {"name": "r²SCAN, with Bader's analysis of the density", "program": "our DFT code", "known_error": "In our tests on over 100 crystals, our DFT code's and VASP's mean charges of an element differed by 0.01 e in the median, and by about 0.3 e at most, in perchlorates, where our DFT code's match a calculation with all the electrons."}, "notes": ["Sites are numbered by element in the order of the structure's list, and are given only where an element's atoms differ by 0.05 e or more.", "A Bader charge is not an oxidation state: in a salt it's usually smaller, and in an alloy it also counts how the atoms share the space.", "Our own script averages the atoms' charges, and gives any maximum of the density on a bond between two like atoms of a non-metal or metalloid to those atoms.", "Electrons between the atoms, as in an electride, count as an atom's unless the density has a maximum there.", "The values leave out spin–orbit coupling.", "The remaining notes are on the crystal's structure and ground state.", "The crystal's structure is within 0.1 Å of space group R-3."], "structure": {"cell": {"a": 7.66, "b": 7.609, "c": 7.622, "alpha": 106.11, "beta": 105.62, "gamma": 106.26}, "sites": [["Ag", "1a", 0, 0, 0], ["Au", "2i", 0.0763, 0.7157, 0.156], ["Au", "2i", 0.1403, 0.4133, 0.2793], ["Au", "2i", 0.1564, 0.0759, 0.7158], ["Au", "2i", 0.2805, 0.1405, 0.414], ["Au", "2i", 0.2836, 0.8424, 0.9224], ["Au", "2i", 0.4135, 0.2781, 0.1403], ["In", "2i", 0.1663, 0.4356, 0.6548], ["In", "2i", 0.3448, 0.8325, 0.5624], ["In", "2i", 0.4366, 0.6546, 0.1653]], "relaxed_in": "r²SCAN", "starting_structure": "a calculated one from the Alexandria database"}, "values": {"mean_charges_e": {"Ag": 0.25, "Au": -0.4, "In": 0.75}, "charges_of_unlike_sites_e": {"Au1": -0.36, "Au2": -0.43, "Au3": -0.37, "Au4": -0.43, "Au5": -0.37, "Au6": -0.43}, "mean_basin_volumes_Å3": {"Ag": 15.3, "Au": 21.2, "In": 18.3}}, "ground_state": {"method": "r²SCAN", "program": "our DFT code", "energy_above_hull_meV_per_atom": 45, "magnetic_order": "none"}, "run_times": {"this_property": ["Our DFT code, r²SCAN single point with Bader charges (19 atoms, 294 k-points): 82 s on 16 vCPUs (Intel Xeon)."]}}